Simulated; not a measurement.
{"formula": "CsK2MnCl8", "space_group": "P2/m", "property": "plasma frequency and Fermi velocity", "method": {"name": "r²SCAN+U+rVV10 (U = 1.7 eV on Mn)", "program": "The DFT code and BoltzTraP2 26.3.1", "known_error": "In our tests on 28 metals, its plasma frequencies missed the measured ones by 13% in the median and were mostly too high, most of all in the magnets Fe and FeSn, at 1.7 and 2.6 times the measured."}, "notes": ["These figures depend on the U, and this method can leave a real Mott insulator metallic.", "These are the figures of the magnetic order that is given, and can change much with that order.", "The remaining notes are on the crystal's structure and ground state.", "r²SCAN+U+rVV10 can choose the wrong magnetic order, or give one to a crystal that really has none."], "caution": "Some of these results are doubtful; see the notes after them.", "structure": {"cell": {"a": 5.597, "b": 6.652, "c": 8.985, "beta": 106.93}, "sites": [["Cs", "1a", 0, 0, 0], ["K", "2n", 0.3468, 0.5, 0.6851], ["Mn", "1c", 0, 0, 0.5], ["Cl", "2m", 0.3442, 0, 0.7152], ["Cl", "2n", 0.2465, 0.5, 0.0027], ["Cl", "4o", 0.1664, 0.2441, 0.3801]], "relaxed_in": "r²SCAN+U+rVV10 (U = 1.7 eV on Mn)", "starting_structure": "a calculated one from the Alexandria database"}, "values": {"plasma_frequency_eV": null, "rms_fermi_velocity_1e5_m_per_s": null, "resistivity_times_mean_free_path_1e-16_ohm_m2": null}, "ground_state": {"method": "r²SCAN+U+rVV10", "program": "dft", "energy_above_hull_meV_per_atom": 57, "magnetic_order": "antiferromagnetic"}, "notes_on_the_results": {"notes": ["The sums over the Fermi surface are at 300 K, without spin–orbit coupling. The plasma frequency is Drude's, unscreened. All electrons are taken to have one mean free path λ, which isn't calculated. Correlations that make electrons heavier are left out. The figures below failed a check, so they are only a guide, and aren't given as values.", "The plasma frequency is 3.43 eV along a, 0.06 along b and 0.05 normal to the ab plane, with a root mean square of 1.98. The root-mean-square velocity is 8.17 × 10⁵ m/s. On their own k-mesh, these sums have 0.060 states per eV and atom at the Fermi level.", "The resistivity times λ is 38.6 × 10⁻¹⁶ Ω m² along a, 49000 along b and 67000 normal to the ab plane, with a harmonic mean of 116. A product of over 999 isn't given as a value, since it is only rough, and the k-mesh's noise can make it far too low.", "These figures aren't settled: between the two densest k-meshes that were used, the lowest, the middle and the highest plasma frequency differ by 0.25, 0.46 and 0.58 eV, and their root mean square by 15%.", "These figures fail our check of the slopes at some points, where the interpolated ones are about 9% too shallow.", "The remaining notes are on the crystal's structure and ground state.", "The crystal comes out as a metal with its U, which suits insulators: a U favours moments, and an order of charges or orbitals that would open a gap can be missed."]}, "run_times": {"this_property": ["r²SCAN+U+rVV10 single point with band energies, 56 runs (24 atoms, 75 k-points, spin-polarised): from 35 s (bands at 44 k-points) to 4.6 min (bands at 416 k-points) on 16 vCPUs, summing to 2.5 h.", "BoltzTraP2, band interpolation and Boltzmann transport, 5 runs (24 atoms, 8 bands): from 3 s (44 irreducible k-points) to 15 s (1,841 irreducible k-points) on 4 vCPUs (Intel Xeon), summing to 36 s.", "BoltzTraP2, band interpolation and Boltzmann transport, 2 runs (24 atoms, 8 bands): 72 s (5,414 irreducible k-points) and 4.9 min (11,105 irreducible k-points) on 32 vCPUs (Intel Xeon).", "Together these used 43 vCPU-hours."]}}